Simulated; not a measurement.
{"formula": "Sb2S3", "space_group": "Pnma", "property": "vacancy", "of": {"defect": "S vacancy", "site": ["S", "4c", 0.0496, 0.25, 0.6223], "charge": 0}, "method": {"name": "r²SCAN+rVV10 supercell, relaxed in a fixed cell", "program": "our DFT code", "known_error": "In 25 pure metals the vacancy's energy was 0.3 eV from the measured one on average and up to 1.1 eV off, and five vacancies other than O's in compounds with a gap were 0.2 to 1.1 eV too low; no alloy or metallic compound was checked, and of magnetic compounds only two oxides, whose O vacancies were 0.3 and 0.9 eV too high."}, "notes": ["It is in a supercell of 60 atoms that repeats every 11.2 Å.", "In the compound the chemical potential of S is at most its element's, and wherever it is lower, the vacancy costs less by as much.", "Only the neutral defect was calculated, though in a crystal with a gap a charged one may cost less.", "An element's sites are numbered in the order in which the structure lists them.", "The values leave out spin–orbit coupling.", "The remaining notes are on the crystal's structure and ground state.", "The gap in r²SCAN+rVV10 is typically 20 to 30% too narrow, by our tests."], "caution": "The crystal's structure or ground state is in some doubt; see the notes after the results.", "values": {"formation_energy_with_its_atom_put_in_its_element_eV": 1.72, "the_same_with_no_atom_moved_eV": 2.06, "element_as": "orthorhombic S₈ (space group Fddd)", "change_of_net_moment_muB": 0.0}, "structure": {"cell": {"a": 11.479, "b": 3.842, "c": 11.214}, "sites": [["Sb", "4c", 0.0289, 0.25, 0.1732], ["Sb", "4c", 0.3526, 0.25, 0.965], ["S", "4c", 0.0496, 0.25, 0.6223], ["S", "4c", 0.2046, 0.25, 0.3091], ["S", "4c", 0.376, 0.25, 0.5608]], "relaxed_in": "r²SCAN+rVV10", "starting_structure": "a calculated one from the Materials Project"}, "ground_state": {"method": "r²SCAN+rVV10", "program": "our DFT code", "energy_above_hull_meV_per_atom": 0, "magnetic_order": "none"}, "notes_on_the_results": {"notes": ["Of the sites that DFT relaxed, the cheapest is S1.", "Relaxing moves the nearest atoms: 3 Sb by 0.03 to 0.28 Å inwards.", "The crystal's gap in r²SCAN+rVV10 is 1.47 eV, and the vacancy leaves 2.0 electrons in it, about 0.4 eV above the valence band.", "A learned potential (PET-OMat) gave DFT its first guesses. It also pushed the atoms around this vacancy to look for other minima, and the lowest that it reached in that way led DFT to the same energy as another starting structure. Also relaxed: S2, 0.15 eV higher (its largest move is Sb's 0.46 Å, its tightest new contact is Sb–Sb at 3.49 Å and its highest filled level lies about 0.3 eV above the valence band); S3, 0.15 eV higher (its largest move is Sb's 0.25 Å, its tightest new contact is Sb–Sb at 3.36 Å and its highest filled level lies about 0.4 eV above the valence band).", "The remaining notes are on the crystal's structure and ground state.", "The crystal's relaxation began in space group Pmn2_1 with 20 atoms in the primitive cell, and ended within 0.03 Å of the higher symmetry of space group Pnma.", "Only estimates put some other structures of this formula higher, so one may still be lower. They rest partly on a stored DFT result in ABINIT's r²SCAN, shifted by a fit to the scale of our DFT code's r²SCAN+rVV10, and partly on a structure that a learned potential relaxed, and DFT didn't."]}, "run_times": {"this_property": ["The learned potential PET-OMat, relaxations of a supercell with a vacancy (59 atoms, 3 defect positions): 69 s on 16 vCPUs (AMD EPYC).", "Our DFT code, r²SCAN+rVV10 relaxation in a fixed cell, 6 runs (4 k-points): from 2.4 min (60 atoms, 4 steps) to 5.5 min (59 atoms, 12 steps) on 16 vCPUs (AMD EPYC), summing to 25 min.", "Our DFT code, r²SCAN+rVV10 single point, 17 runs: from 10 s (20 atoms, 81 k-points) to 2.5 min (59 atoms, 4 k-points, spin-polarised) on 16 vCPUs, summing to 21 min.", "Together these used 13 vCPU-hours.", "Its runs, timed or not, include those on the perfect crystal, but not any shared ones behind its element's energy."]}}